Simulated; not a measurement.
{"formula": "AlCrAsO6", "space_group": "P-31c", "property": "Bader charges", "method": {"name": "r²SCAN+U (U = 1 eV on Cr), with Bader's analysis of the density", "program": "our DFT code", "known_error": "In our tests on over 100 crystals, our DFT code's and VASP's mean charges of an element differed by 0.01 e in the median, and by about 0.3 e at most, in perchlorates, where our DFT code's match a calculation with all the electrons."}, "notes": ["A Bader charge is not an oxidation state: in a salt it's usually smaller, and in an alloy it also counts how the atoms share the space.", "Our own script averages the atoms' charges, and gives any maximum of the density on a bond between two like atoms of a non-metal or metalloid to those atoms.", "Electrons between the atoms, as in an electride, count as an atom's unless the density has a maximum there.", "The remaining notes are on the crystal's structure and ground state.", "r²SCAN+U can choose the wrong magnetic order, or give one to a crystal that really has none."], "caution": "The crystal's structure or ground state is in some doubt; see the notes after the results.", "structure": {"cell": {"a": 4.753, "c": 8.381}, "sites": [["Al", "2c", "1/3", "2/3", 0.25], ["Cr", "2b", 0, 0, 0], ["As", "2d", "2/3", "1/3", 0.25], ["O", "12i", 0.0081, 0.3466, 0.6314]], "relaxed_in": "r²SCAN+U (U = 1 eV on Cr)", "starting_structure": "a calculated one from the Alexandria database"}, "values": {"mean_charges_e": {"Al": 2.59, "Cr": 2.07, "As": 2.9, "O": -1.26}, "mean_basin_volumes_Å3": {"Al": 3.1, "Cr": 7.3, "As": 5.7, "O": 11.0}}, "ground_state": {"method": "r²SCAN+U", "program": "our DFT code", "energy_above_hull_meV_per_atom": 98, "magnetic_order": "ferromagnetic"}, "notes_on_the_results": {"notes": ["The remaining notes are on the crystal's structure and ground state.", "The Cr ions lie on a symmetry axis and, by a rough count from the net moment, may have their d level partly filled, and no run started from a Jahn–Teller distortion that alternates from ion to ion. So r²SCAN+U could have missed a gap that needs such a distortion, or an order of the orbitals or charges.", "The crystal comes out as a metal with its U, which suits insulators: a U favours moments, and an order of charges or orbitals that would open a gap can be missed."]}, "run_times": {"this_property": ["Our DFT code, r²SCAN+U single point with Bader charges (18 atoms, 768 k-points, spin-polarised): 39 s on 16 vCPUs (AMD EPYC)."]}}